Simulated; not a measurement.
{"formula": "Ti4ZnGaC2", "space_group": "P-6m2", "property": "Bader charges", "method": {"name": "r²SCAN, with Bader's analysis of the density", "program": "our DFT code", "known_error": "In our tests on over 100 crystals, our DFT code's and VASP's mean charges of an element differed by 0.01 e in the median, and by about 0.3 e at most, in perchlorates, where our DFT code's match a calculation with all the electrons."}, "notes": ["A Bader charge is not an oxidation state: in a salt it's usually smaller, and in an alloy it also counts how the atoms share the space.", "Our own script averages the atoms' charges, and gives any maximum of the density on a bond between two like atoms of a non-metal or metalloid to those atoms.", "Electrons between the atoms, as in an electride, count as an atom's unless the density has a maximum there."], "values": {"mean_charges_e": {"Ti": 1.5, "Zn": -0.9, "Ga": -0.96, "C": -2.07}, "mean_basin_volumes_Å3": {"Ti": 9.9, "Zn": 21.7, "Ga": 21.9, "C": 13.0}}, "structure": {"cell": {"a": 3.055, "c": 13.507}, "sites": [["Ti", "2g", 0, 0, 0.3371], ["Ti", "2h", "1/3", "2/3", 0.1669], ["Zn", "1a", 0, 0, 0], ["Ga", "1d", "1/3", "2/3", 0.5], ["C", "2i", "2/3", "1/3", 0.252]], "relaxed_in": "r²SCAN", "starting_structure": "a calculated one from the Open Quantum Materials Database"}, "ground_state": {"method": "r²SCAN", "program": "our DFT code", "energy_above_hull_meV_per_atom": 39, "magnetic_order": "none"}, "run_times": {"this_property": ["Our DFT code, r²SCAN single point with Bader charges (8 atoms, 1,024 k-points): 27 s on 4 vCPUs (AMD EPYC)."]}}